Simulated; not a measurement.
{"step": "CuI* + Si* → Cu* + SiI*", "face": "Cu(111)", "about": "Part of a network of reactions for the thermal atomic layer deposition of Cu on itself. The slab was cut from the crystal at rev-vdW-DF2's lattice (a = 3.608 Å), and is 6.2 Å thick, with its lowest 50% of atoms held. In rev-vdW-DF2's tests of this slab with Cl, CO and an adatom, a finer k-mesh than the energies' moved an energy of adsorption by up to 0.02 eV (1.4%), a wider cell (where the site was the same) by 0.03 eV (2.2%), and more held layers by 0.04 eV (3.0%), where the percentages are of those energies' mean size.", "method": "Plane-wave PAW DFT in our DFT code. rev-vdW-DF2 made the structures and vibrations, from starts that learned potentials proposed, and r²SCAN+rVV10, optB88-vdW and RPBE are single points on those structures. optB88-vdW is close kin to rev-vdW-DF2, so their agreement shows little, and RPBE has no dispersion, so it binds large fragments too weakly. A star marks what is adsorbed. Each fragment is alone in its cell on a clean face, where a film that grows is crowded and rough. Energies are electronic, with no zero-point energy unless they say so. The slab is Cu64, with its lowest 32 atoms held, in a cell of 0.90 nm² by 22.5 Å, with a dipole correction. Its k-mesh is 2×2 shifted for structures and 4×4 shifted for energies, which are extrapolated from a Gaussian smearing of 0.2 eV. Each energy had a search for lower electronic states. rev-vdW-DF2's also tested for a magnet, and the other methods have spin only where it found one. Wavenumbers are with the slab held still, so by the reduced mass the stretch of a bond to one of its atoms is too low, by up to about half where that atom is much the lighter. Reactants and products are each at their lowest found, and apart, from runs that aren't among those timed here. For a metal complex that any cycle doses, a whole silane, H2, O2, O3 and N2O, that is only among the forms in which it lands from the gas. Atoms count as bonded within 1.22 times the sum of their covalent radii plus 0.1 Å, and hollows of different stacking aren't told apart.", "search": "The learned potential PET-MAD began 36 scans and 80 guesses with the bonds half made, and refined the lowest. DFT tried 1 of the lowest paths, and a lower one may exist. Moves between sites and conformers are taken to be faster than the step. One calculator jumped between all these structures, which is the likely cause of any warning on its trajectory's energy.", "known_errors": ["Against 15 barriers of small molecules on Ru, Rh, Ir and NiAl, derived from measurements (three are those of functionals that match molecular beams, one of them RPBE), the mean absolute error was 0.41 eV (46% of the mean size) in rev-vdW-DF2, 0.50 (55%) in r²SCAN+rVV10, 0.35 (39%) in optB88-vdW and 0.16 (18%) in RPBE. On average rev-vdW-DF2 put the 7 from the gas 0.56 eV (77%) too low, the 5 splittings on the surface 0.29 eV (31%) too low and the 3 recombinations 0.28 eV (22%) too high. In rev-vdW-DF2, 29 differences between them of over 0.2 eV (0.87 on average) were 58% off, and 86% had the right sign. So rev-vdW-DF2 missed our pass mark (0.2 eV and 25%, with differences under 50% off and 85% right in sign). RPBE met it. Trends between faces are barely tested. No measured case had a halogen, a precursor or a large ligand, or was on Mo or a silicide.", "In all 26 whole reactions that were checked against tabulated enthalpies (of metal halides, carbonyls and RuO₄), all four methods put the way from the gaseous precursor to the film too far uphill, by a mean 1.6 to 1.9 eV a molecule (47% to 57% of the mean size). Their spread doesn't show this error, and how it's shared among the steps is unknown.", "A random 162 steps were searched again on PET-MAD alone, about three times as hard and from another seed. In rev-vdW-DF2 its top was over 0.1 eV lower (about 14% of a typical barrier) in 24, and that much higher in 11. Only 10 of the lower ones were converged saddles that lead to the products, and those were at most 0.5 eV lower.", "As a test of the program alone, VASP made r²SCAN+rVV10 single points on the same structures for 1099 steps of smaller fragments without spin. Its barriers differed from our DFT code's by a mean 0.004 eV (0.6% of their mean size), and by at most 0.03."], "outcome": "On the lowest proposed path DFT couldn't converge this step's saddle, so the barrier is only an estimate, which may be too high or too low. The top is no stationary point: DFT relaxed it with its reacting coordinates held where PET-MAD's path was highest, and with springs on any other bond within the adsorbate that was about to part. ", "reaction_energy_eV": {"rev-vdW-DF2": 0.32, "r²SCAN+rVV10": 0.48, "optB88-vdW": 0.31, "RPBE": -0.06, "range": "0.54 eV, 185% of their mean size (0.17 eV without RPBE)", "signs": "differ, but only by RPBE's"}, "in_rev-vdW-DF2": {"apart": {"CuI*": "Cu to 3 Cu; I to 2 Cu", "Si*": "Si to 3 Cu", "Cu*": "Cu to 3 Cu", "SiI*": "Si to 3 Cu"}, "at_the_top": {"bonds_to_the_slab_Å": {"Cu1–Cu(s)": [2.32, 2.49, 2.5], "Si3–Cu(s)": [2.34, 2.38, 2.39]}, "own_bonds_Å": {"Cu1–Si3": 2.46, "I2–Si3": 2.46}, "bader_charge_e": 0.13, "bader_charges_e": {"Cu1": 0.03, "I2": -0.42, "Si3": 0.53}, "work_function_eV": {"clean": 5.02, "with_it": 4.84}, "d_band_centre_of_the_bonded_atoms_when_clean_eV": -2.44, "largest_move_of_a_slab_atom_Å": 0.14, "wavenumbers_cm-1": "21i 15i 58 71 100 114 170 207 401", "structure_Å": "Cu1 0.00 0.00 1.87; I2 3.45 -2.03 3.72; Si3 2.13 -1.23 1.81; Cu(s) -1.58 -0.58 0.03; Cu(s) 1.00 -0.59 -0.14; Cu(s) -0.30 1.64 0.02; Cu(s) 2.28 -2.83 0.05; Cu(s) 3.58 -0.57 0.04"}}, "notes": ["In rev-vdW-DF2, r²SCAN+rVV10, optB88-vdW, RPBE the top lies below the reactants or the products, so the barrier is only the rise to the higher of those."], "run_times": ["a search for a fragment's poses with the learned potential PET-MAD (66 atoms): 137 s on 16 vCPUs (AMD EPYC).", "a search for a step's saddles with the learned potential PET-MAD (67 atoms): 792 s on 16 vCPUs (AMD EPYC).", "rev-vdW-DF2 search for a saddle and its ends in our DFT code, with the learned potential PET-MAD choosing the steps (67 atoms): 385 s on 16 vCPUs (AMD EPYC).", "rev-vdW-DF2 relaxation of a slab in our DFT code (64 atoms): 33 s on 16 vCPUs (AMD EPYC).", "rev-vdW-DF2 single point on a slab in our DFT code, with a search for lower electronic states, 3 runs (64 to 67 atoms): 61 to 588 s each on 16 vCPUs (AMD EPYC, Intel Xeon).", "r²SCAN+rVV10 single point on a slab in our DFT code, with a search for lower electronic states, 2 runs (64 to 67 atoms): 156 to 197 s each on 16 vCPUs (AMD EPYC).", "optB88-vdW single point on a slab in our DFT code, with a search for lower electronic states, 2 runs (64 to 67 atoms): 51 to 88 s each on 16 vCPUs (AMD EPYC, Intel Xeon).", "RPBE single point on a slab in our DFT code, with a search for lower electronic states, 2 runs (64 to 67 atoms): 42 to 86 s each on 16 vCPUs (AMD EPYC, Intel Xeon).", "rev-vdW-DF2 force constants of an adsorbate by finite differences in our DFT code (67 atoms): 292 s on 16 vCPUs (Intel Xeon)."]}